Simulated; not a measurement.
{"formula": "ScIr2SiB", "space_group": "I4mm", "property": "electric field gradients and quadrupole couplings", "method": {"name": "r²SCAN", "program": "dft", "known_error": "These runs use's own PAW data, which differ from the ground state's."}, "notes": ["The gradients are for atoms at rest. Vzz is the tensor's principal value of largest size. A coupling is the size of eQVzz/h, for the isotope's tabulated quadrupole moment Q (Stone, IAEA, INDC(NDS)-0833, 2021).", "Spin–orbit coupling is left out, which can move the gradients at and beside Ir. In our tests it moved some heavy elements' by next to nothing, and Bi's in Bi₂Se₃ by over half."], "caution": "Some of these results are doubtful; see the notes after them.", "values": {"sites": {"Sc": {"Vzz_1e21_V_per_m2": -3.43, "asymmetry": 0.0, "isotope": "45Sc", "quadrupole_coupling_size_MHz": 18.3, "highest_NQR_line_MHz": 3.91}, "Ir": {"Vzz_1e21_V_per_m2": 11.5, "asymmetry": 0.47, "Vzz_axis": "along c", "isotope": "191Ir", "quadrupole_coupling_size_MHz": 226, "highest_NQR_line_MHz": 117}, "Si": {"Vzz_1e21_V_per_m2": -1.59, "asymmetry": 0.0}, "B": {"Vzz_1e21_V_per_m2": -0.02}}}, "structure": {"cell": {"a": 3.92, "c": 8.976}, "sites": [["Sc", "2a", 0, 0, 0], ["Ir", "4b", 0, 0.5, 0.2396], ["Si", "2a", 0, 0, 0.3898], ["B", "2a", 0, 0, 0.6257]], "relaxed_in": "r²SCAN", "starting_structure": "a calculated one from the Open Quantum Materials Database"}, "ground_state": {"method": "r²SCAN", "program": "dft", "energy_above_hull_meV_per_atom": 34, "magnetic_order": "none"}, "notes_on_the_results": {"notes": ["By Löwdin's projections in the DFT code, Ir's d orbitals hold 7.99 electrons, and dxy + dx²−y² − (dxz + dyz)/2 − dz² is −0.18, with z along the axis of Vzz. These counts move charge from anions to cations, so they compare only between sites with like neighbours, and to about 0.03 electron. A positive imbalance makes Vzz more positive, but uneven p orbitals, which aren't counted, often outweigh it.", "The gradient at Ir is less sure than the known error says.", "At Sc, Si and B, a coarser mesh of k-points may change the gradient by up to a quarter, or by 0.04 × 10²¹ V/m² where it is small.", "At B the asymmetry comes out as 0.00, and 11B's coupling and highest NQR line as 0.023 and 0.012 MHz. Only Vzz is given as a value, and it shows only that the gradient is near zero, since in a metal so small a one may be mostly the k-mesh's noise."]}, "run_times": {"this_property": ["r²SCAN single point with electric field gradients (5 atoms, 6,561 k-points): 26 s on 4 vCPUs (Intel Xeon).", "r²SCAN single point with electric field gradients on a coarser k-mesh as a check (5 atoms, 3,087 k-points): 12 s on 4 vCPUs (AMD EPYC).", "r²SCAN single point (5 atoms, 1,600 k-points): 17 s on 4 vCPUs (AMD EPYC).", "Together these used 3.7 vCPU-minutes."]}}